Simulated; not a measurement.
{"formula": "TaMnFeIr", "space_group": "F-43m", "property": "optical response and colour of a metal", "method": {"name": "r²SCAN", "program": "dft", "known_error": "In our tests on 21 metals, its reflectance near 633 nm missed the measured one by 4 percentage points in the median, but by 19 to 28 in copper, TiN and AuAl₂, and in an earlier test by 38 in VN."}, "notes": ["The spectrum is that of independent particles, without local fields or spin–orbit coupling. The free electrons' damping isn't calculated, but taken as 0.1 eV. The transitions between bands are smeared by 0.1 eV, and their lifetimes, which would smooth peaks and dips, are left out.", "A reflectance is a flat surface's at normal incidence, and the colour is that of its mirror reflection in daylight. They and ε are means over polarisations. The film is free-standing and has that mean ε, and the sunlight is AM1.5G. The sphere is far smaller than the wavelength, and a value for a range is a mean over photon energy.", "These are the figures of the magnetic order that is given, and can change much with that order. The plasma energy and colour can be far off if the moments are false.", "The lowest plasmon is taken as the first energy at which ε₁ rises through zero with an ε₂ under 2, or under 5 if that zero is sharp. The strongest peak of energy loss can lie far higher. Over 8 eV ε₁ often grazes zero, so the plasmon can be many eV wide, and another zero could have counted. Its energy hasn't been tested against measurement.", "The remaining notes are on the crystal's structure and ground state.", "r²SCAN puts the magnetic metals Cr, Fe and Co too low in energy beside many of their compounds, so one that has been made can seem unstable, most of all where that element is among its competing phases.", "r²SCAN can give a metal moments that are too large, or that the real one lacks, and can choose the wrong order."], "values": {"unscreened_plasma_energy_of_free_electrons_eV": 3.03, "lowest_plasmon_eV": 16.01, "interband_onset_eV": null, "reflectance_percent": {"450 nm": 52, "550 nm": 57, "633 nm": 56, "650 nm": 57}, "permittivity_at_633_nm": {"ε1": 7.9, "ε2": 29}, "interband_ε2": {"0.5 eV": 57, "0.75 eV": 50, "1 eV": 26, "1.25 eV": 29, "1.5 eV": 29, "2 eV": 28, "3 eV": 21, "5 eV": 11}, "colour_CIELAB": {"L*": 80, "a*": -2, "b*": 3, "C*": 3}, "sunlight_absorbed_by_an_opaque_piece_percent": 43, "daylight_through_a_10_nm_film_percent": 15, "absorption_of_a_small_sphere_in_water_um2_per_um3": {"400 to 700 nm": 9.9, "700 to 1350 nm": 3.7}, "mean_interband_ε2_from_800_to_2500_nm": 36}, "structure": {"cell": {"a": 6.108}, "sites": [["Ta", "4a", 0, 0, 0], ["Mn", "4b", 0.5, 0.5, 0.5], ["Fe", "4c", 0.25, 0.25, 0.25], ["Ir", "4d", 0.75, 0.75, 0.75]], "relaxed_in": "r²SCAN", "starting_structure": "a calculated one from the Alexandria database"}, "ground_state": {"method": "r²SCAN", "program": "dft", "energy_above_hull_meV_per_atom": 23, "magnetic_order": "ferromagnetic"}, "notes_on_the_results": {"notes": ["The mean ε₁ first rises through zero at 0.56 eV, but with an ε₂ of 55 that is too damped to count as a plasmon. The lowest zero that is sharp, or has little loss, is the plasmon at 16.01 eV.", "The mean ε₂ of the transitions between bands is already over 1 at 0.3 eV, the lowest energy that is looked at, so no onset is given. A clear window, in which it stays under 1 just above the plasmon, is looked for only where the plasmon lies under 5 eV.", "The absorption of a small sphere of it in water has no strong, clear peak between 0.5 and 5 eV, but rises to 47 μm² per μm³ by 5 eV. The sphere's plasmon needs ε₁ near −3.5 and a small ε₂."]}, "run_times": {"this_property": ["r²SCAN single point with independent-particle optics (4 atoms, 16×16×16 k-mesh, 73 bands, k·p interpolation between the k-points, spin-polarised): 3.2 min on 4 vCPUs (Intel Xeon)."]}}